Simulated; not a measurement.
{"material": "an amorphous solid of 22.0% Ga, 24.0% Sn, 54.0% Te by atoms", "nominal_atomic_percent": {"Ga": 22.0, "Sn": 24.0, "Te": 54.0}, "how_its_cells_were_made": "A learned potential (a NEP) cooled 6 melts of about 100 atoms (starting temperature 1200 K) at 0.7 K/ps, under 0.3 GPa, and another, PET-MAD, annealed them. VASP, in r²SCAN+rVV10 without spin, then relaxed each glass's atoms and volume at 0 K. The melts were cooled under a load, which was chosen to bring six trial glasses near their measured densities. So fast a quench leaves more disorder than a real glass has, and the composition may really crystallise or unmix.", "cell": "Number 5 of 6. One cell's values scatter about the glass's.", "atoms_in_the_cell": {"Ga": 22, "Sn": 24, "Te": 54}, "structure": {"method": "A learned potential's quench, last relaxed in r²SCAN+rVV10 by our DFT code.", "cubic_cell_side_angstrom": 14.948, "positions_angstrom": {"Ga": [[8.32, 3.78, 1.59], [7.6, 7.44, 8.5], [8.74, 9.28, 7.49], [6.05, 13.2, 0.45], [9.75, 2.03, 9.84], [12.49, 4.33, 2.0], [3.73, 0.28, 12.56], [4.97, 9.98, 8.29], [2.78, 4.16, 13.89], [14.13, 7.95, 9.18], [2.92, 13.69, 3.21], [0.73, 5.36, 6.43], [4.56, 6.85, 5.8], [10.68, 8.26, 10.75], [12.55, 14.04, 13.24], [0.38, 10.98, 12.75], [13.79, 6.43, 5.31], [9.79, 2.0, 13.96], [14.48, 14.25, 5.47], [6.75, 13.94, 4.69], [12.56, 2.79, 5.76], [14.12, 12.71, 9.63]], "Sn": [[0.63, 0.04, 9.98], [12.72, 4.68, 9.07], [4.8, 3.73, 9.18], [9.89, 11.12, 13.64], [12.47, 12.66, 2.48], [7.36, 10.27, 4.26], [2.25, 11.87, 6.41], [12.28, 10.49, 6.83], [10.12, 0.08, 6.7], [11.43, 8.04, 2.34], [3.62, 2.04, 6.24], [6.87, 10.13, 12.1], [0.26, 6.55, 1.33], [4.94, 2.5, 1.7], [3.85, 11.55, 11.89], [3.38, 10.04, 1.57], [2.41, 7.78, 13.58], [6.21, 6.03, 14.32], [8.3, 4.95, 12.07], [9.57, 13.53, 1.83], [8.02, 6.21, 4.25], [14.43, 2.22, 14.39], [6.27, 14.22, 9.27], [1.44, 3.99, 10.53]], "Te": [[13.44, 1.07, 11.75], [9.54, 6.13, 9.68], [10.55, 3.26, 7.57], [2.51, 1.6, 14.48], [9.91, 14.36, 13.6], [9.74, 8.8, 5.09], [12.46, 6.25, 0.22], [12.65, 13.46, 7.29], [0.34, 4.9, 13.11], [3.44, 12.84, 0.72], [7.0, 0.04, 2.18], [2.88, 5.0, 4.97], [12.89, 11.7, 11.91], [4.66, 12.27, 4.57], [5.67, 8.26, 10.2], [6.06, 14.11, 12.9], [5.16, 8.93, 14.32], [14.13, 8.35, 3.58], [2.82, 1.35, 3.51], [9.16, 8.4, 12.95], [3.77, 0.98, 10.03], [4.02, 5.08, 11.72], [6.99, 11.19, 7.17], [8.53, 6.37, 1.21], [0.73, 9.82, 0.14], [3.87, 12.25, 9.09], [0.05, 3.82, 2.37], [12.32, 7.17, 7.42], [3.18, 8.79, 6.84], [14.62, 3.07, 7.35], [0.58, 12.42, 3.79], [12.93, 0.86, 4.07], [9.16, 12.83, 4.84], [3.85, 5.27, 1.09], [6.84, 3.44, 3.74], [1.65, 13.41, 12.36], [5.66, 7.79, 3.62], [13.97, 14.04, 0.48], [1.66, 14.76, 6.92], [11.94, 10.42, 0.64], [7.86, 11.27, 0.93], [1.86, 9.43, 11.21], [14.82, 10.4, 8.34], [7.24, 2.72, 14.35], [9.69, 14.4, 9.57], [6.48, 5.55, 7.09], [1.33, 6.41, 8.87], [10.42, 10.42, 9.21], [10.65, 2.42, 1.51], [7.25, 2.75, 10.47], [11.66, 4.98, 4.44], [10.82, 3.41, 11.97], [6.46, 0.72, 6.63], [13.09, 7.72, 11.54]]}}, "density": {"method": "The volume that VASP's r²SCAN+rVV10 gave after the learned potential's quench.", "known_error": "It was about 4% under the measured density in 32 chalcogenide glasses and films.", "g_per_cm3": 5.61}, "thermal_conductivity": {"method": "Calculated by the harmonic theory of Allen and Feldman, in r²SCAN+rVV10 without spin, by our plane-wave PAW DFT code. That relaxed the cell's atoms again at its volume, to 0.003 eV/Å, and found its force constants by perturbation theory, at 420 eV and Γ. They were interpolated to 4×4×4 wavevectors, with the long-ranged forces of the Born charges. A mode's diffusivity sums its couplings to the others by the heat flux, and we gave that sum's delta function a Gaussian's standard deviation of 0.32 meV, which is four spacings of the lower half of the modes. The modes have Bose–Einstein statistics, and the structure is frozen at every temperature. Anharmonicity, the long free paths of sound waves, any electrons' heat and a film's interfaces are left out.", "known_error": "It usually reads low, and it failed its check on changes. For about 35 chalcogenide glasses and films at room temperature, it gave a median of about 0.75 of the measured value, and 0.6 to 1.15 for eight in ten. Most bulk selenides read about 0.7, as did Ge₂Sb₂Te₅, the best-measured film, while one laboratory's films and two Te-rich glasses mostly read high. It followed the changes among bulk Ge–Ga–Se glasses, but among like tellurides it did worse than assuming none. Other temperatures are unchecked, and many such glasses soften or crystallise below 600 K.", "at_300_k_w_per_m_k": 0.152, "along_x_y_and_z_at_300_k_w_per_m_k": [0.155, 0.153, 0.148], "by_temperature_w_per_m_k": {"100 K": 0.142, "150 K": 0.148, "200 K": 0.15, "250 K": 0.152, "300 K": 0.152, "400 K": 0.153, "500 K": 0.153, "600 K": 0.153}}, "dielectric_response": {"method": "Perturbation theory in r²SCAN+rVV10 by our DFT code, on one shifted k-point, with the ions' part from the harmonic modes at Γ. One soft mode can dominate that part in a cell.", "known_error": "These weren't checked against measurements, and defect levels in a quenched cell's gap can inflate them. In 99 chalcogenide cells the electronic constant was a median 6% above that of a method in VASP, and the static one 9%. In this cell, the program warned that the k-points may be too few for this response.", "electronic_dielectric_constant": 16.2, "static_dielectric_constant": 29.1, "mean_born_charges_e": {"Ga": 2.43, "Sn": 3.0, "Te": -2.32}}, "run_times": ["r²SCAN+rVV10 relaxation, perturbation theory with a field and Allen–Feldman sums in our DFT code (100 atoms): 4,066 s on 16 vCPUs (AMD EPYC)."]}